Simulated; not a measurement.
{"material": "amorphous TiZrO₄ on InAlAs₂", "family": "amorphous insulators on silicon, germanium and other cubic channels", "design": {"channel": "InAlAs2", "host": "Ti", "guest": "Zr", "share": 0.5, "nitrogen": 0}, "what": "one periodic stack of amorphous TiZrO₄ and InAlAs₂(001), with two interfaces", "formula": "Al24In24Ti23Zr23As40O104", "method": "A stack is periodic, with two abrupt interfaces on InAlAs₂(001), and has no native oxide, interlayer, hydrogen or fixed charge. Both of the channel's faces end in Al and In. The insulator has just enough extra anions to take the electrons of the faces' cut bonds. The channel is an unstrained, ordered cell of eight atoms, and not a random alloy. The insulator was melted and quenched between the faces by the learned potential PET-MAD, with every mass set to 25 u, under restraints that keep the channel whole, its back bonds free of anions, the anions apart and the film unpolarised. Then r²SCAN relaxed it for up to about eight steps at one k-point, with the channel's inner planes held, and lined up the two sides by the potentials at their atoms. The insulator's edges are medians over 6 cells of the glass alone, which PET-MAD quenched and r²SCAN relaxed. They are from PBE0 with 1/ε∞ of exact exchange, in one snapshot of PET-MAD's zero-point and 300 K vibrations. The channel's edges are HSE06's at r²SCAN's lattice, with the valence edge raised as spin–orbit coupling raises r²SCAN's. The code is our DFT code, but for the channel's lattice and spin–orbit shift and the glass's ε∞, which are VASP's.", "check_against_measurements": {"summary": "This method failed its check, against internal photoemission from one group on 12 channels and photoemission from seven groups on silicon. Between channels, a change in the insulator's conduction edge over the channel's valence edge was 0.68 eV off (root mean square), where 0.5 was allowed and predicting no change gives 0.70. A change of insulator was 0.69 eV off for electrons, against 0.64, and 0.87 for holes, against 0.92. Without silica, both were about twice as far off as predicting no change. Against internal photoemission, the conduction edges of insulators other than silica lay 0.5 eV too low on silicon, on average, and 0.5 eV too high on germanium. Barriers for holes were 0.7 eV too high on average, and Al₂O₃'s and HfO₂'s on silicon 0.9 to 2.3 eV too high. Nine of the alloy channels weren't compared, SiGe among them. The channel's gap, which the barrier for electrons subtracts, is unchecked, as are the density, the permittivity and the bonds.", "properties": {}}, "caveats": ["The potential feels no long-range field, and it sets where the ions near the interface end up, and so the interface's dipole. Melting eight pairs again in r²SCAN moved their mean barriers by up to 0.7 eV, and the standard errors leave that out.", "A stack has a gap if r²SCAN gives it over 0.3 eV at its one k-point. The others are averaged in, and the mean is unsound if they are the majority.", "By our own rule, a cell is partly crystallised if its cations' strongest Bragg peak is over half a perfect crystal's. Glassy ones have 0.15 to 0.4 of it, and some lie between.", "The hybrid's gaps of these glasses can miss those of real films by about 2 eV either way. Silica's is 9.9 eV against a measured 8.9 (Afanas'ev and Stesmans, 2000)."], "this_stack": {"electron_barrier_ev": 1.168, "hole_barrier_ev": 2.508, "r2scan_gap_at_one_k_point_ev": 1.703}, "mean_of_all_stacks": {"electron_barrier_ev": 0.778, "hole_barrier_ev": 2.897, "percent_with_a_gap": 100.0}, "partly_crystallised": false, "strongest_bragg_peak_of_the_cations": 0.296, "mean_atom_of_the_channel_faces": {"bonds_to_insulator_anions": 2.125, "bonds_to_insulator_cations": 0.125, "bonds_along_the_face": 0.0, "share_with_under_four_bonds": 0.0}, "largest_force_left_ev_angstrom": 0.176, "quench_ps": 13.8, "structure_from_learned_potential": {"lattice_angstrom": [[11.771, 0.0, 0.0], [0.0, 11.771, 0.0], [0.0, 0.0, 31.762]], "sites_fractional": [["Al", 0.9908, 0.0099, 0.4677], ["In", 0.268, 0.2667, 0.463], ["Al", 0.9876, 0.51, 0.4643], ["In", 0.2299, 0.7286, 0.469], ["Al", 0.5129, 0.0271, 0.4695], ["In", 0.7214, 0.2346, 0.4551], ["Al", 0.4605, 0.4932, 0.4744], ["In", 0.7756, 0.7889, 0.4692], ["As", 0.1063, 0.3723, 0.4179], ["As", 0.3937, 0.1323, 0.4167], ["As", 0.1126, 0.878, 0.4228], ["As", 0.3825, 0.6274, 0.4206], ["As", 0.5964, 0.3888, 0.4188], ["As", 0.8849, 0.1297, 0.4162], ["As", 0.6107, 0.8798, 0.4233], ["As", 0.8894, 0.6453, 0.4173], ["Al", 0.0005, 0.251, 0.3699], ["In", 0.2517, 0.0008, 0.3736], ["Al", 0.0057, 0.7557, 0.3706], ["In", 0.2473, 0.4983, 0.3727], ["Al", 0.5019, 0.2555, 0.3696], ["In", 0.7468, 0.9967, 0.3721], ["Al", 0.5012, 0.7519, 0.3736], ["In", 0.7519, 0.5076, 0.3737], ["As", 0.1142, 0.125, 0.3243], ["As", 0.3858, 0.375, 0.3243], ["As", 0.1142, 0.625, 0.3243], ["As", 0.3858, 0.875, 0.3243], ["As", 0.6142, 0.125, 0.3243], ["As", 0.8858, 0.375, 0.3243], ["As", 0.6142, 0.625, 0.3243], ["As", 0.8858, 0.875, 0.3243], ["Al", 0.0, 0.0, 0.2779], ["In", 0.25, 0.25, 0.2779], ["Al", 0.0, 0.5, 0.2779], ["In", 0.25, 0.75, 0.2779], ["Al", 0.5, 0.0, 0.2779], ["In", 0.75, 0.25, 0.2779], ["Al", 0.5, 0.5, 0.2779], ["In", 0.75, 0.75, 0.2779], ["As", 0.1142, 0.375, 0.2316], ["As", 0.3858, 0.125, 0.2316], ["As", 0.1142, 0.875, 0.2316], ["As", 0.3858, 0.625, 0.2316], ["As", 0.6142, 0.375, 0.2316], ["As", 0.8858, 0.125, 0.2316], ["As", 0.6142, 0.875, 0.2316], ["As", 0.8858, 0.625, 0.2316], ["Al", 0.0, 0.25, 0.1853], ["In", 0.25, 0.0, 0.1853], ["Al", 0.0, 0.75, 0.1853], ["In", 0.25, 0.5, 0.1853], ["Al", 0.5, 0.25, 0.1853], ["In", 0.75, 0.0, 0.1853], ["Al", 0.5, 0.75, 0.1853], ["In", 0.75, 0.5, 0.1853], ["As", 0.1142, 0.125, 0.139], ["As", 0.3858, 0.375, 0.139], ["As", 0.1142, 0.625, 0.139], ["As", 0.3858, 0.875, 0.139], ["As", 0.6142, 0.125, 0.139], ["As", 0.8858, 0.375, 0.139], ["As", 0.6142, 0.625, 0.139], ["As", 0.8858, 0.875, 0.139], ["Al", 0.0044, 0.9905, 0.0936], ["In", 0.2556, 0.2476, 0.0902], ["Al", 0.0008, 0.4947, 0.0892], ["In", 0.2546, 0.7431, 0.0895], ["Al", 0.5042, 0.9957, 0.0924], ["In", 0.7557, 0.2478, 0.0915], ["Al", 0.4963, 0.5002, 0.0927], ["In", 0.7546, 0.7509, 0.0907], ["As", 0.1089, 0.3573, 0.0403], ["As", 0.4049, 0.126, 0.0447], ["As", 0.1093, 0.8644, 0.0437], ["As", 0.3889, 0.6138, 0.04], ["As", 0.6166, 0.3831, 0.0489], ["As", 0.8941, 0.1124, 0.049], ["As", 0.622, 0.8786, 0.0445], ["As", 0.8889, 0.6266, 0.0404], ["Al", 0.0128, 0.2006, 0.9941], ["In", 0.2422, 0.0121, 0.0091], ["Al", 0.0252, 0.7229, 0.9906], ["In", 0.2365, 0.49, 0.9944], ["Al", 0.5521, 0.2387, 0.9986], ["In", 0.7523, 0.0158, 0.997], ["Al", 0.5146, 0.7474, 0.9979], ["In", 0.7194, 0.5304, 0.9996], ["O", 0.7206, 0.8152, 0.8786], ["O", 0.7419, 0.8404, 0.539], ["O", 0.1652, 0.3321, 0.6501], ["O", 0.4939, 0.8103, 0.8923], ["O", 0.2579, 0.9544, 0.9478], ["O", 0.8164, 0.9344, 0.9458], ["O", 0.6087, 0.1624, 0.6602], ["O", 0.2016, 0.45, 0.9249], ["O", 0.9809, 0.7391, 0.9371], ["O", 0.6217, 0.7001, 0.6055], ["Zr", 0.9981, 0.2543, 0.8368], ["Zr", 0.6036, 0.9391, 0.8628], ["O", 0.9835, 0.5028, 0.8836], ["O", 0.6483, 0.6313, 0.6938], ["Zr", 0.7548, 0.5995, 0.7512], ["O", 0.2103, 0.1219, 0.5905], ["O", 0.1144, 0.5682, 0.4884], ["O", 0.4745, 0.7569, 0.6792], ["Ti", 0.1204, 0.1826, 0.5436], ["Ti", 0.829, 0.9688, 0.5476], ["Ti", 0.932, 0.0156, 0.6747], ["O", 0.6774, 0.1753, 0.9786], ["O", 0.5148, 0.2183, 0.8316], ["O", 0.7205, 0.4416, 0.7243], ["O", 0.0134, 0.8621, 0.6766], ["O", 0.5223, 0.3374, 0.6894], ["O", 0.1596, 0.5077, 0.5759], ["O", 0.8527, 0.1999, 0.8039], ["Zr", 0.1799, 0.8507, 0.7244], ["O", 0.1986, 0.3212, 0.8321], ["O", 0.8248, 0.7459, 0.6295], ["Ti", 0.9612, 0.711, 0.7036], ["Zr", 0.3771, 0.0763, 0.5594], ["O", 0.7135, 0.0577, 0.8498], ["O", 0.6004, 0.6074, 0.7781], ["Ti", 0.3977, 0.9117, 0.9199], ["O", 0.281, 0.1792, 0.5207], ["O", 0.7546, 0.5812, 0.8927], ["O", 0.8737, 0.4526, 0.4922], ["Zr", 0.0922, 0.4833, 0.6321], ["O", 0.0442, 0.7552, 0.7484], ["O", 0.9801, 0.3145, 0.7319], ["O", 0.4254, 0.9898, 0.5108], ["O", 0.7305, 0.3846, 0.8085], ["O", 0.4467, 0.4096, 0.5836], ["O", 0.5282, 0.58, 0.8659], ["Ti", 0.2678, 0.5703, 0.7697], ["Zr", 0.3359, 0.9348, 0.8099], ["O", 0.3903, 0.4507, 0.7895], ["O", 0.3394, 0.9186, 0.7382], ["Zr", 0.47, 0.2181, 0.9016], ["O", 0.7495, 0.4119, 0.9539], ["O", 0.8912, 0.9224, 0.4915], ["O", 0.6148, 0.119, 0.4893], ["O", 0.5837, 0.9287, 0.6493], ["O", 0.3109, 0.7444, 0.5261], ["O", 0.3862, 0.6573, 0.6073], ["O", 0.1529, 0.0193, 0.7354], ["O", 0.3171, 0.1007, 0.7936], ["O", 0.7457, 0.6391, 0.5035], ["Zr", 0.7742, 0.6886, 0.5689], ["Ti", 0.4844, 0.5704, 0.8117], ["O", 0.9432, 0.6851, 0.5647], ["O", 0.5025, 0.9204, 0.8147], ["O", 0.2125, 0.2153, 0.7135], ["Zr", 0.6241, 0.679, 0.9015], ["O", 0.1241, 0.58, 0.7915], ["O", 0.2902, 0.0489, 0.6694], ["O", 0.4347, 0.844, 0.9701], ["O", 0.8151, 0.7397, 0.7172], ["O", 0.6428, 0.2473, 0.8989], ["O", 0.0292, 0.6415, 0.6539], ["O", 0.5466, 0.5322, 0.5164], ["O", 0.0882, 0.2182, 0.8901], ["O", 0.159, 0.6872, 0.8659], ["O", 0.9657, 0.7906, 0.8417], ["Zr", 0.4161, 0.9205, 0.669], ["Ti", 0.5484, 0.1959, 0.7156], ["Ti", 0.5836, 0.4906, 0.6908], ["O", 0.6094, 0.6605, 0.9674], ["O", 0.9274, 0.0724, 0.7259], ["Ti", 0.0422, 0.4552, 0.7563], ["O", 0.9402, 0.3917, 0.6302], ["O", 0.596, 0.4689, 0.6346], ["O", 0.466, 0.2825, 0.9583], ["Ti", 0.1926, 0.4676, 0.5232], ["Zr", 0.5259, 0.5564, 0.5823], ["O", 0.8416, 0.3017, 0.8762], ["Zr", 0.0021, 0.7832, 0.6094], ["O", 0.7251, 0.27, 0.5928], ["Zr", 0.8098, 0.3094, 0.7571], ["O", 0.0621, 0.111, 0.6631], ["O", 0.8362, 0.6004, 0.8049], ["O", 0.3651, 0.2567, 0.6452], ["O", 0.4715, 0.0587, 0.7123], ["Zr", 0.095, 0.595, 0.9104], ["O", 0.688, 0.3214, 0.5136], ["O", 0.2622, 0.6744, 0.7272], ["O", 0.9327, 0.9352, 0.5871], ["O", 0.4972, 0.0327, 0.9061], ["O", 0.9942, 0.2166, 0.5762], ["Ti", 0.0866, 0.7365, 0.8167], ["Ti", 0.3151, 0.0935, 0.7316], ["O", 0.3757, 0.9246, 0.5983], ["O", 0.1619, 0.7927, 0.5897], ["Zr", 0.5231, 0.2984, 0.6215], ["Ti", 0.6809, 0.1811, 0.5452], ["Ti", 0.2268, 0.3191, 0.8892], ["O", 0.4285, 0.5286, 0.6997], ["O", 0.2899, 0.9548, 0.8709], ["Ti", 0.698, 0.046, 0.6393], ["O", 0.1973, 0.4384, 0.7386], ["O", 0.1257, 0.3338, 0.5191], ["Ti", 0.776, 0.277, 0.9356], ["Ti", 0.7298, 0.4829, 0.5137], ["O", 0.6711, 0.2073, 0.7493], ["O", 0.7028, 0.0332, 0.5826], ["O", 0.3654, 0.6625, 0.8021], ["O", 0.1301, 0.6249, 0.9756], ["O", 0.0188, 0.9777, 0.8944], ["Zr", 0.6782, 0.7767, 0.6603], ["Zr", 0.8995, 0.8594, 0.9003], ["O", 0.2475, 0.5272, 0.6602], ["O", 0.1928, 0.8395, 0.795], ["O", 0.9661, 0.4036, 0.8051], ["O", 0.2689, 0.8075, 0.6673], ["O", 0.8453, 0.1356, 0.6453], ["Zr", 0.6984, 0.2231, 0.839], ["O", 0.9086, 0.2331, 0.9585], ["O", 0.8147, 0.1227, 0.5274], ["O", 0.0717, 0.1659, 0.791], ["Ti", 0.3096, 0.7814, 0.5807], ["O", 0.7216, 0.5172, 0.5684], ["Ti", 0.3472, 0.6639, 0.6734], ["Zr", 0.3665, 0.2816, 0.8076], ["Ti", 0.2002, 0.1664, 0.6475], ["O", 0.3797, 0.3462, 0.8721], ["O", 0.1208, 0.1158, 0.9735], ["Zr", 0.8355, 0.4878, 0.8508], ["Zr", 0.1595, 0.057, 0.9106], ["Ti", 0.0635, 0.1552, 0.7353], ["O", 0.0695, 0.0871, 0.5042], ["O", 0.786, 0.9409, 0.6691], ["O", 0.331, 0.4318, 0.4921], ["O", 0.5152, 0.1715, 0.5733], ["O", 0.2931, 0.1792, 0.9069], ["O", 0.4044, 0.2449, 0.7438], ["Ti", 0.8804, 0.2625, 0.6106], ["O", 0.949, 0.5529, 0.7288], ["Zr", 0.3076, 0.3781, 0.6887]]}, "structure_after_r2scan": {"lattice_angstrom": [[11.771, 0.0, 0.0], [0.0, 11.771, 0.0], [0.0, 0.0, 31.762]], "sites_fractional": [["Al", 0.9844, 0.0059, 0.4685], ["In", 0.2703, 0.2649, 0.4629], ["Al", 0.0065, 0.5062, 0.4591], ["In", 0.2256, 0.73, 0.4682], ["Al", 0.5125, 0.0236, 0.469], ["In", 0.717, 0.2344, 0.453], ["Al", 0.4528, 0.5029, 0.4771], ["In", 0.7722, 0.7734, 0.4705], ["As", 0.1149, 0.3669, 0.4155], ["As", 0.3947, 0.1305, 0.4167], ["As", 0.1097, 0.8786, 0.4228], ["As", 0.3804, 0.6318, 0.4209], ["As", 0.5918, 0.3922, 0.4202], ["As", 0.8836, 0.1298, 0.4168], ["As", 0.6122, 0.8738, 0.4241], ["As", 0.8919, 0.6418, 0.4176], ["Al", 0.999, 0.2492, 0.3695], ["In", 0.2511, 0.0005, 0.3736], ["Al", 0.0049, 0.7559, 0.3705], ["In", 0.2509, 0.5004, 0.372], ["Al", 0.5014, 0.256, 0.37], ["In", 0.7462, 0.9951, 0.3728], ["Al", 0.5015, 0.7525, 0.3734], ["In", 0.7508, 0.5062, 0.3744], ["As", 0.1142, 0.125, 0.3243], ["As", 0.3858, 0.375, 0.3243], ["As", 0.1142, 0.625, 0.3243], ["As", 0.3858, 0.875, 0.3243], ["As", 0.6142, 0.125, 0.3243], ["As", 0.8858, 0.375, 0.3243], ["As", 0.6142, 0.625, 0.3243], ["As", 0.8858, 0.875, 0.3243], ["Al", 0.0, 0.0, 0.2779], ["In", 0.25, 0.25, 0.2779], ["Al", 0.0, 0.5, 0.2779], ["In", 0.25, 0.75, 0.2779], ["Al", 0.5, 0.0, 0.2779], ["In", 0.75, 0.25, 0.2779], ["Al", 0.5, 0.5, 0.2779], ["In", 0.75, 0.75, 0.2779], ["As", 0.1142, 0.375, 0.2316], ["As", 0.3858, 0.125, 0.2316], ["As", 0.1142, 0.875, 0.2316], ["As", 0.3858, 0.625, 0.2316], ["As", 0.6142, 0.375, 0.2316], ["As", 0.8858, 0.125, 0.2316], ["As", 0.6142, 0.875, 0.2316], ["As", 0.8858, 0.625, 0.2316], ["Al", 0.0, 0.25, 0.1853], ["In", 0.25, 0.0, 0.1853], ["Al", 0.0, 0.75, 0.1853], ["In", 0.25, 0.5, 0.1853], ["Al", 0.5, 0.25, 0.1853], ["In", 0.75, 0.0, 0.1853], ["Al", 0.5, 0.75, 0.1853], ["In", 0.75, 0.5, 0.1853], ["As", 0.1142, 0.125, 0.139], ["As", 0.3858, 0.375, 0.139], ["As", 0.1142, 0.625, 0.139], ["As", 0.3858, 0.875, 0.139], ["As", 0.6142, 0.125, 0.139], ["As", 0.8858, 0.375, 0.139], ["As", 0.6142, 0.625, 0.139], ["As", 0.8858, 0.875, 0.139], ["Al", 0.0034, 0.9911, 0.0933], ["In", 0.2546, 0.2484, 0.0902], ["Al", 0.0004, 0.4945, 0.089], ["In", 0.2534, 0.744, 0.0898], ["Al", 0.5028, 0.9966, 0.0924], ["In", 0.755, 0.2488, 0.092], ["Al", 0.4954, 0.5012, 0.0925], ["In", 0.7548, 0.7501, 0.0913], ["As", 0.1065, 0.3561, 0.0398], ["As", 0.4021, 0.1258, 0.0442], ["As", 0.1067, 0.8628, 0.0436], ["As", 0.3862, 0.6149, 0.0398], ["As", 0.6146, 0.3809, 0.049], ["As", 0.8921, 0.1142, 0.0491], ["As", 0.6222, 0.8787, 0.0453], ["As", 0.8874, 0.6257, 0.0404], ["Al", 0.0103, 0.1991, 0.9936], ["In", 0.2397, 0.0107, 0.0088], ["Al", 0.022, 0.7225, 0.9905], ["In", 0.2339, 0.4902, 0.9939], ["Al", 0.5485, 0.2378, 0.9986], ["In", 0.7501, 0.0165, 0.9975], ["Al", 0.514, 0.7489, 0.9995], ["In", 0.7178, 0.5276, 0.0002], ["O", 0.7101, 0.812, 0.8799], ["O", 0.7338, 0.8245, 0.5362], ["O", 0.1603, 0.3245, 0.6467], ["O", 0.4839, 0.8084, 0.8921], ["O", 0.2527, 0.9493, 0.9476], ["O", 0.8106, 0.9356, 0.9454], ["O", 0.592, 0.1432, 0.6573], ["O", 0.1953, 0.4483, 0.9234], ["O", 0.9747, 0.7393, 0.9374], ["O", 0.6117, 0.6847, 0.6037], ["Zr", 0.9882, 0.246, 0.8365], ["Zr", 0.5955, 0.9358, 0.8626], ["O", 0.9726, 0.5055, 0.8844], ["O", 0.6333, 0.6305, 0.6955], ["Zr", 0.7348, 0.604, 0.7539], ["O", 0.2062, 0.1203, 0.59], ["O", 0.1244, 0.5677, 0.4869], ["O", 0.4582, 0.7493, 0.6791], ["Ti", 0.1159, 0.1804, 0.5432], ["Ti", 0.8174, 0.9576, 0.5469], ["Ti", 0.9199, 0.0061, 0.6739], ["O", 0.6747, 0.1758, 0.9789], ["O", 0.5086, 0.2142, 0.8312], ["O", 0.7179, 0.4485, 0.7271], ["O", 0.002, 0.8562, 0.6769], ["O", 0.5616, 0.3288, 0.6863], ["O", 0.1501, 0.5049, 0.5764], ["O", 0.8428, 0.1959, 0.8034], ["Zr", 0.1685, 0.85, 0.7256], ["O", 0.1972, 0.3166, 0.8306], ["O", 0.8124, 0.7383, 0.627], ["Ti", 0.9563, 0.7014, 0.7032], ["Zr", 0.3733, 0.0739, 0.5584], ["O", 0.7076, 0.052, 0.8502], ["O", 0.59, 0.6222, 0.7856], ["Ti", 0.3935, 0.9108, 0.9211], ["O", 0.276, 0.1749, 0.5201], ["O", 0.7388, 0.5764, 0.8893], ["O", 0.9059, 0.4393, 0.49], ["Zr", 0.0788, 0.4782, 0.6318], ["O", 0.0376, 0.7494, 0.7487], ["O", 0.9719, 0.3059, 0.733], ["O", 0.4257, 0.9872, 0.5107], ["O", 0.7192, 0.3789, 0.8096], ["O", 0.4287, 0.4051, 0.5858], ["O", 0.5073, 0.5767, 0.8711], ["Ti", 0.2603, 0.5653, 0.773], ["Zr", 0.3264, 0.937, 0.8096], ["O", 0.3876, 0.4522, 0.7904], ["O", 0.3299, 0.9163, 0.7383], ["Zr", 0.464, 0.2173, 0.9019], ["O", 0.7472, 0.4111, 0.9532], ["O", 0.8848, 0.917, 0.4917], ["O", 0.6138, 0.118, 0.4884], ["O", 0.574, 0.9154, 0.6489], ["O", 0.2975, 0.7534, 0.5269], ["O", 0.3571, 0.6586, 0.609], ["O", 0.1455, 0.0174, 0.7343], ["O", 0.312, 0.103, 0.7909], ["O", 0.7367, 0.612, 0.5028], ["Zr", 0.7655, 0.6713, 0.5677], ["Ti", 0.4721, 0.5719, 0.8165], ["O", 0.9342, 0.6932, 0.5603], ["O", 0.4918, 0.9194, 0.8148], ["O", 0.2017, 0.2122, 0.7123], ["Zr", 0.6136, 0.6764, 0.903], ["O", 0.1151, 0.5743, 0.7933], ["O", 0.2822, 0.046, 0.6688], ["O", 0.4368, 0.8477, 0.9711], ["O", 0.8109, 0.7289, 0.7164], ["O", 0.6378, 0.243, 0.8993], ["O", 0.0153, 0.6384, 0.6501], ["O", 0.5075, 0.56, 0.5232], ["O", 0.0843, 0.2146, 0.8888], ["O", 0.1487, 0.6876, 0.8654], ["O", 0.9551, 0.7903, 0.8408], ["Zr", 0.4066, 0.9162, 0.6696], ["Ti", 0.5429, 0.1918, 0.7139], ["Ti", 0.5809, 0.4855, 0.6858], ["O", 0.6067, 0.6599, 0.9685], ["O", 0.9193, 0.0654, 0.725], ["Ti", 0.0403, 0.449, 0.7577], ["O", 0.9305, 0.3782, 0.6342], ["O", 0.5936, 0.4696, 0.6292], ["O", 0.4633, 0.2827, 0.9582], ["Ti", 0.1918, 0.4641, 0.5239], ["Zr", 0.488, 0.5612, 0.5847], ["O", 0.8367, 0.2978, 0.876], ["Zr", 0.9878, 0.7808, 0.6079], ["O", 0.7141, 0.262, 0.5936], ["Zr", 0.8005, 0.3091, 0.7573], ["O", 0.0512, 0.1029, 0.661], ["O", 0.8351, 0.5892, 0.8025], ["O", 0.3741, 0.2593, 0.6505], ["O", 0.462, 0.0535, 0.7124], ["Zr", 0.0887, 0.5939, 0.9103], ["O", 0.6998, 0.3155, 0.5134], ["O", 0.2605, 0.6667, 0.7296], ["O", 0.9164, 0.9347, 0.5889], ["O", 0.4922, 0.0311, 0.9064], ["O", 0.9898, 0.2175, 0.5762], ["Ti", 0.0757, 0.7354, 0.8164], ["Ti", 0.3076, 0.0923, 0.7295], ["O", 0.3675, 0.9242, 0.5993], ["O", 0.1471, 0.8091, 0.5899], ["Zr", 0.5233, 0.297, 0.6199], ["Ti", 0.6765, 0.1741, 0.5442], ["Ti", 0.2218, 0.3167, 0.8883], ["O", 0.4232, 0.5091, 0.6916], ["O", 0.2813, 0.9619, 0.8701], ["Ti", 0.6867, 0.0356, 0.6372], ["O", 0.195, 0.4297, 0.7426], ["O", 0.1247, 0.3315, 0.5185], ["Ti", 0.7716, 0.2746, 0.936], ["Ti", 0.7719, 0.4622, 0.5151], ["O", 0.6659, 0.2029, 0.7476], ["O", 0.6868, 0.0213, 0.5802], ["O", 0.3498, 0.6595, 0.8071], ["O", 0.1259, 0.624, 0.9752], ["O", 0.0129, 0.9762, 0.8944], ["Zr", 0.6688, 0.767, 0.6584], ["Zr", 0.8925, 0.8592, 0.9003], ["O", 0.2243, 0.5246, 0.6633], ["O", 0.1828, 0.8401, 0.7954], ["O", 0.959, 0.3956, 0.806], ["O", 0.2541, 0.8038, 0.669], ["O", 0.8341, 0.1257, 0.644], ["Zr", 0.691, 0.2179, 0.8395], ["O", 0.9053, 0.231, 0.9581], ["O", 0.8112, 0.1135, 0.5298], ["O", 0.0626, 0.1567, 0.7912], ["Ti", 0.2929, 0.7884, 0.5811], ["O", 0.7815, 0.4972, 0.5688], ["Ti", 0.3298, 0.6608, 0.6748], ["Zr", 0.3624, 0.28, 0.8063], ["Ti", 0.1861, 0.1595, 0.6468], ["O", 0.3751, 0.3433, 0.8713], ["O", 0.1177, 0.1128, 0.9733], ["Zr", 0.8286, 0.4817, 0.8507], ["Zr", 0.1551, 0.0547, 0.9099], ["Ti", 0.0516, 0.1512, 0.7356], ["O", 0.0637, 0.0835, 0.5048], ["O", 0.7758, 0.9321, 0.6689], ["O", 0.3293, 0.4267, 0.4925], ["O", 0.5091, 0.1722, 0.5712], ["O", 0.2877, 0.1807, 0.9088], ["O", 0.4021, 0.2505, 0.7402], ["Ti", 0.872, 0.2547, 0.6104], ["O", 0.9626, 0.5442, 0.7254], ["Zr", 0.2917, 0.3727, 0.688]]}, "definitions": "The barrier for holes is the channel's valence edge less the insulator's, and that for electrons is the insulator's conduction edge less the channel's. By our own rule, the glass's valence edge passes over one filled level for every 20 anions, which in oxides usually puts it 0.2 to 0.7 eV under the highest, and with nitrogen can put it further. Its conduction edge passes over up to as many empty levels that are spread over fewer than ten atoms.", "run_times": ["r²SCAN and HSE06 on the channel's crystal in our DFT code (8 atoms): 322 s on 16 vCPUs (Intel Xeon).", "melt, quench and vibrations of the glass with PET-MAD, 6 runs (102 atoms): 2,194 to 2,391 s each on 4 vCPUs (AMD EPYC).", "r²SCAN relaxation of the glass in our DFT code, 6 runs (102 atoms): 197 to 499 s each on 16 vCPUs (AMD EPYC, Intel Xeon).", "levels of the glass in our DFT code, once with HSE06 and twice with dielectric-dependent PBE0, 6 runs (102 atoms): 235 to 351 s each on 16 vCPUs (AMD EPYC, Intel Xeon).", "melt and quench of the insulator on the channel with PET-MAD, 10 runs (238 atoms): 1,119 to 3,636 s each on 16 vCPUs (AMD EPYC).", "r²SCAN relaxation of the stack in our DFT code, 10 runs (238 atoms): 207 to 427 s each on 16 vCPUs (AMD EPYC, Intel Xeon)."]}